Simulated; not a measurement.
{"material": "A free film of tetragonal (P4₂/nmc) HfO2 with (101) faces, 5 layers of cations thick, at -3% biaxial strain, bare", "series": ["A free film of tetragonal (P4₂/nmc) HfO2 with (101) faces, 5 layers of cations thick, bare. What changes is the strain.", "A free film of HfO2 with faces that come from the fluorite cube's {111}, 5 layers of cations thick, at -3% biaxial strain, bare. What changes is the phase and its face.", "A free film of a compound in the phase tetragonal (P4₂/nmc) with (101) faces, 5 layers of cations thick, at -3% biaxial strain, bare. What changes is the compound."], "method": "Plane-wave PAW DFT in VASP 6.6.1, with static nuclei and a 600 eV cutoff, on a neutral periodic film of Hf20O40 with 14 Å of vacuum and a dipole correction. It was cut from the crystal's r²SCAN+rVV10 structure (indexed on a cell of 3.565, 3.565 and 5.157 Å at 90.0°, 90.0° and 90.0°), with a face of 6.917 × 6.996 Å at 60.4°. Energies are on a 1×2 k-mesh that is shifted off Γ. Levels are on a 2×2 one with Γ, which can miss a band's edge, and so are HSE06's energies, as differences from r²SCAN+rVV10's. One-shot HSE06 is HSE06's energy and levels on r²SCAN+rVV10's orbitals, without self-consistency. There is no vibrational energy, substrate or electrode. The learned potential PET-MAD, with an electrostatic term of ours, relaxed 200 arrangements of a face on 1 cut between the layers of cations, with the inside held, and then 10 whole films. With its steps, r²SCAN+rVV10 relaxed 2 structures, and this is the lowest that keeps the phase. The others ended +0.02 eV from it. No larger cell was searched, and no other phase unless the film fell into it. Every atom was free, with no symmetry. The other functionals' values are single points on that structure and on its crystal's. By our own marks, a film keeps its phase if at most a twentieth of its middle layers' bonds break, as few are new, and as vectors they lie within 0.3 Å of the crystal's on average, and keep 40% of the differences between their lengths. A bond that moves by over 1.2 Å counts as broken.", "known_errors": ["r²SCAN+rVV10's bare surface energies, as means over Wulff shapes, against 17 measured on oxides, nearly all by calorimetry on powders: 28% off on average (our mark is 25%), and 7 are too large in size; the changes between them are 79% off (mark 50%), and 37 of 49 go the right way. This missed our marks. The measurements disagree too: monoclinic ZrO2 has 3.45 J/m² by its heat of solution (Radha et al., 2009), and 1.93 by that of adsorbing water (Drazin and Castro, 2015).", "r²SCAN+rVV10's shifts of the outer atoms, against 18 from diffraction on TiO2, Al2O3, MgO and ZnO: 64% off on average (our mark is 40%), and 12 are too large in size; 16 of 18 have the right sign. This missed our marks.", "The crystals' ionisation energies in HSE06, one-shot or self-consistent, against 9 from photoemission on oxides and GaN: 7% off on average (our mark is 10%), and 3 are too large in size; the changes between them are 71% off (mark 50%), and 24 of 27 go the right way. This missed our marks.", "A search with twice the effort, from another seed, found a lower form, by over 0.02 J/m², in 0 of 40 bare films that keep their phase. The largest gain was 0.00 J/m², or 0% of their mean surface energy.", "The records give the forms so found, but a film with no such start may have missed as much.", "In PBEsol, Quantum ESPRESSO's energies for each area differ from VASP's by 1.1% on average, in 82 of our bare films.", "On average over the 348 of our bare HfO2 films that had both, one-shot HSE06 differs from self-consistent HSE06 by 0.3% in the energy for each area, +0.05 eV (+0.6%) in the ionisation energy and +0.13 eV (+2.5%) in the gap.", "Another code, our DFT code, with its own PAW files, puts the polar, antipolar and tetragonal crystals' r²SCAN+rVV10 energies over the monoclinic's within 2.1 meV per cation of VASP's, and within 3.5%."], "thickness_at_the_crystal's_density_nm": 1.63, "r²SCAN+rVV10_phase": "Of the 44 bonds that its middle has as cut, it has broken 0, and it has made 0 new. As vectors they lie 0.20 Å from the crystal's, and have 66% of the differences between their lengths. The coordination there is 7.0. So it keeps its phase.", "energies": {"about": "The film's energy over that of its crystal under the same strain, for the area of its two faces, so it's their mean.", "surface_energy_J_per_m2": {"r²SCAN+rVV10": 1.462, "r²SCAN": 1.322, "PBEsol": 1.179, "LDA": 1.196, "one-shot HSE06": 1.222, "spread_as_percent_of_the_main_value": 19}, "the_compound's_usual_phase": "monoclinic (P2₁/c)", "the_film's_energy_over_that_phase's_crystal_meV_per_cation": {"r²SCAN+rVV10": 513.9, "r²SCAN": 475.7, "PBEsol": 436.8, "LDA": 457.0, "one-shot HSE06": 448.3}, "its_own_crystal's_part_of_that_meV_per_cation": {"r²SCAN+rVV10": 130.0, "r²SCAN": 128.7, "PBEsol": 127.2, "LDA": 143.0, "one-shot HSE06": 127.6}}, "r²SCAN+rVV10_stress": {"about": "The film's stress beyond its crystal's, as the mean of its two faces. It's positive where a face would shrink, and x is along the cell's first axis.", "surface_stress_N_per_m": {"xx": -0.89, "yy": -4.16, "xy": -0.02}, "the_crystal's_own_GPa": {"xx": 0.11, "yy": 6.47, "xy": -0.01}}, "levels_eV": {"the_top's_vacuum_over_the_bottom's": {"r²SCAN+rVV10": 0.0, "r²SCAN": 0.0, "PBEsol": 0.0, "LDA": 0.0}, "about_the_edges": "Against the vacuum beside each face. The film's own edges are its last filled and first empty levels, wherever in the film they lie. The crystal's edges are those of the bulk, placed by the mean potential at the middle layers' cations, so they leave out surface states and confinement.", "the_film's_own_edges": {"r²SCAN+rVV10": {"top": {"ionisation_energy": 7.49, "electron_affinity": 2.63}, "bottom": {"ionisation_energy": 7.49, "electron_affinity": 2.63}, "gap": 4.87}, "one-shot HSE06": {"top": {"ionisation_energy": 8.24, "electron_affinity": 2.16}, "bottom": {"ionisation_energy": 8.24, "electron_affinity": 2.16}, "gap": 6.08}}, "the_crystal's_edges": {"r²SCAN+rVV10": {"top": {"ionisation_energy": 7.93, "electron_affinity": 2.51}, "bottom": {"ionisation_energy": 7.93, "electron_affinity": 2.51}, "gap": 5.42}, "one-shot HSE06": {"top": {"ionisation_energy": 8.65, "electron_affinity": 1.98}, "bottom": {"ionisation_energy": 8.65, "electron_affinity": 1.98}, "gap": 6.67}}}, "r²SCAN+rVV10_structure": {"about": "Coordinations are Hoppe's effective ones, with their weighted bond lengths. An anion's charge is Bader's, with its hydrogens'. A face's anions are those down to 1.2 Å under its outer layer of cations.", "space_group_within_0.05_A": "P2_1/m", "its_cut_leaves_two_like_faces": true, "the_crystal": {"coordination": 6.2, "bond_A": 2.115, "bader_charge_e": 2.65, "anions": ["4 O on 3 cations at 2.10 Å, -1.30 e", "4 O on 4 cations at 2.22 Å, -1.35 e"]}, "layers_of_cations_from_the_top": {"coordination": [6.6, 7.2, 7.0, 7.2, 6.6], "bond_A": [2.154, 2.143, 2.14, 2.143, 2.154], "bader_charge_e": [2.67, 2.68, 2.67, 2.68, 2.67]}, "spacings_between_them_A": [2.986, 3.057, 3.057, 2.987], "their_changes_from_the_crystal's_percent": [-8.5, -6.4, -6.4, -8.5], "each_face's_anions_and_any_foreign_ones_inside": {"top": ["4 O on 3 cations at 2.18 Å, -1.34 e", "4 O on 4 cations at 2.17 Å, -1.34 e"], "bottom": ["4 O on 3 cations at 2.18 Å, -1.34 e", "4 O on 4 cations at 2.17 Å, -1.34 e"]}, "cell_A": [[6.917, 0.0, 0.0], [3.458, 6.081, 0.0], [0.0, 0.0, 27.9]], "fractional_positions": {"O": "0.2141 0.0720 0.7485; 0.7141 0.0720 0.7485; 0.2308 0.5385 0.7441; 0.7308 0.5385 0.7441; 0.8795 0.7411 0.6923; 0.3795 0.7411 0.6923; 0.4001 0.1999 0.6854; 0.9001 0.1999 0.6854; 0.5443 0.4114 0.6410; 0.0443 0.4114 0.6410; 0.5693 0.8614 0.6340; 0.0693 0.8615 0.6340; 0.2130 0.0741 0.5864; 0.7130 0.0741 0.5864; 0.7385 0.5230 0.5773; 0.2385 0.5230 0.5773; 0.8787 0.7425 0.5325; 0.3787 0.7425 0.5325; 0.9075 0.1849 0.5232; 0.4075 0.1849 0.5232; 0.5484 0.4031 0.4769; 0.0484 0.4031 0.4769; 0.5772 0.8456 0.4675; 0.0772 0.8456 0.4675; 0.2174 0.0651 0.4227; 0.7174 0.0651 0.4227; 0.2430 0.5139 0.4136; 0.7430 0.5139 0.4136; 0.8867 0.7266 0.3660; 0.3866 0.7266 0.3660; 0.9117 0.1766 0.3590; 0.4117 0.1766 0.3590; 0.5558 0.3881 0.3146; 0.0558 0.3881 0.3146; 0.5765 0.8468 0.3077; 0.0765 0.8468 0.3077; 0.7251 0.0495 0.2559; 0.2251 0.0495 0.2559; 0.2419 0.5159 0.2515; 0.7418 0.5159 0.2515", "Hf": "0.0549 0.8903 0.7166; 0.5549 0.8903 0.7166; 0.5568 0.3864 0.7166; 0.0568 0.3864 0.7166; 0.3916 0.2167 0.6110; 0.8916 0.2167 0.6110; 0.3904 0.7191 0.6082; 0.8905 0.7191 0.6082; 0.7286 0.5427 0.5024; 0.2286 0.5427 0.5024; 0.7273 0.0454 0.4976; 0.2273 0.0454 0.4976; 0.0655 0.8689 0.3918; 0.5655 0.8689 0.3918; 0.0643 0.3713 0.3891; 0.5643 0.3713 0.3891; 0.8992 0.2015 0.2834; 0.3992 0.2015 0.2834; 0.4011 0.6976 0.2834; 0.9011 0.6976 0.2834"}}, "run_times": ["a crystal's r²SCAN+rVV10 relaxation in VASP, with steps from PET-MAD, 7 runs (12 atoms): 264 to 1,370 s each on 8 vCPUs (AMD EPYC).", "a search of the faces with the learned potential PET-MAD, 2 runs (60 atoms): 394 to 793 s each on 16 vCPUs (AMD EPYC, Intel Xeon).", "a film's r²SCAN+rVV10 relaxation in VASP, with steps from PET-MAD, 2 runs (60 atoms): 843 to 1,532 s each on 16 vCPUs (AMD EPYC).", "a film's single points in VASP, in r²SCAN+rVV10, r²SCAN, PBEsol and the LDA, with Bader's charges by critic2 (60 atoms): 994 s on 16 vCPUs (AMD EPYC).", "a film's one-shot HSE06 single point in VASP, after one in r²SCAN+rVV10 (60 atoms): 1,061 s on 16 vCPUs (AMD EPYC).", "a crystal's single points in VASP, in r²SCAN+rVV10, r²SCAN, PBEsol and the LDA, with Bader's charges by critic2, 3 runs (12 atoms): 190 to 288 s each on 8 vCPUs (AMD EPYC).", "a crystal's one-shot HSE06 single point in VASP, after one in r²SCAN+rVV10, 4 runs (12 atoms): 135 to 234 s each on 8 vCPUs (AMD EPYC).", "a crystal's r²SCAN+rVV10 relaxation in VASP, with steps from PET-MAD, 3 runs (12 to 24 atoms): 415 to 482 s each on 16 vCPUs (AMD EPYC).", "a crystal's single points in VASP, in r²SCAN+rVV10, r²SCAN, PBEsol and the LDA, with Bader's charges by critic2 (12 atoms): 176 s on 16 vCPUs (AMD EPYC)."]}